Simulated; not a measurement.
{"material": "amorphous Ba₀.₇Ti₀.₃O₁.₃ on 4H-SiC", "family": "amorphous insulators on GaN and silicon carbide", "design": {"channel": "4H-SiC", "host": "Ba", "guest": "Ti", "share": 0.3, "nitrogen": 0}, "what": "one periodic stack of amorphous Ba₀.₇Ti₀.₃O₁.₃ and 4H-SiC(0001), with two interfaces", "formula": "Ba28Ti12C120H24O64Si120", "method": "Quenched from the melt with the learned potential PET-MAD, and partly relaxed in r²SCAN with the channel's inner planes held. The barriers use this stack's line-up, HSE06 edges for the channel, and dielectric-dependent PBE0 edges for the vibrating glass. The channel is two mirrored halves, whose backs are capped with hydrogen and face each other across a gap.", "check_against_measurements": {"summary": "Barriers for holes were compared with 18 photoemission values from three groups, mostly of simple oxides on GaN. A change of insulator within one group's values was 0.63 eV off, against 1.03 eV for predicting no change, but among the metal oxides alone it was hardly better than predicting no change. Barriers for electrons failed the same check (1.6 eV off, no better than no change), and oxynitrides, the interface's own dipole and the other properties are unchecked.", "properties": {"barrier for holes": {"bar": "missed, with an error in a change of 0.63 eV, where 0.5 was allowed and predicting no change gives 1.03", "least_change_taken_as_resolved": "0.65 eV"}}, "failed": {"barrier for electrons": "an error in a change of 1.63 eV, against a bar of 0.50 and 1.60 for predicting no change"}}, "known_limit": "Against 12 measured cases on GaN and SiC, ten of this method's conduction edges were within about 0.8 eV, as often high as low. MgO's was about 3 eV too low, and that of an oxide of Al and Ti 1.5 eV too high. So a change in the barrier for electrons between insulators was no better than predicting none.", "caveats": ["By our own rule, a cell is partly crystallised if its cations' strongest Bragg peak is over half a perfect crystal's. Glassy ones have 0.15 to 0.4 of it, and some lie between.", "The hybrid's gaps of these glasses can miss those of real films by about 2 eV either way. Silica's is 9.9 eV against a measured 8.9 (Afanas'ev and Stesmans, 2000), and MgO's barriers on GaN are 2.3 eV for holes and 0.1 for electrons, against a measured 1.2 and 2.8 (Supardan and colleagues, 2019)."], "quench_ps": 13.8, "partly_crystallised": false, "strongest_bragg_peak_of_the_cations": 0.199, "barriers_ev": {"electrons": -0.004, "holes": 2.042}, "r2scan_gap_at_one_k_point_ev": 1.411, "largest_force_left_ev_angstrom": 0.25, "structure_from_learned_potential": {"lattice_angstrom": [[9.228, 5.328, 0.0], [-9.228, 5.328, 0.0], [0.0, 0.0, 51.117]], "sites_fractional": [["Si", 0.0005, 0.5019, 0.5358], ["Si", 0.1616, 0.8256, 0.5332], ["Si", 0.0132, 0.0007, 0.5375], ["Si", 0.168, 0.3367, 0.5366], ["Si", 0.3329, 0.666, 0.5358], ["Si", 0.3378, 0.1791, 0.5336], ["Si", 0.5012, 0.5019, 0.5377], ["Si", 0.6698, 0.8404, 0.5385], ["Si", 0.4919, 0.0045, 0.5364], ["Si", 0.6693, 0.3353, 0.5365], ["Si", 0.836, 0.6701, 0.5376], ["Si", 0.8339, 0.1711, 0.5366], ["C", 0.167, 0.6638, 0.5226], ["C", 0.327, 0.0024, 0.5231], ["C", 0.1678, 0.1719, 0.5235], ["C", 0.335, 0.5007, 0.524], ["C", 0.5002, 0.8379, 0.5253], ["C", 0.5063, 0.3398, 0.5234], ["C", 0.6678, 0.6712, 0.5254], ["C", 0.8406, 0.0038, 0.5261], ["C", 0.6645, 0.1662, 0.5241], ["C", 0.8348, 0.5025, 0.5243], ["C", 0.9992, 0.8325, 0.5231], ["C", 0.001, 0.3357, 0.5239], ["Si", 0.1664, 0.6656, 0.4862], ["Si", 0.3323, 0.0005, 0.4864], ["Si", 0.1661, 0.1675, 0.4867], ["Si", 0.3338, 0.5, 0.4871], ["Si", 0.5005, 0.8342, 0.4876], ["Si", 0.5017, 0.335, 0.4867], ["Si", 0.6667, 0.6676, 0.4879], ["Si", 0.8348, 0.0003, 0.4879], ["Si", 0.6662, 0.1664, 0.4871], ["Si", 0.8334, 0.5005, 0.4872], ["Si", 0.9991, 0.8332, 0.4866], ["Si", 0.0002, 0.3338, 0.487], ["C", 0.1667, 0.5, 0.4746], ["C", 0.3333, 0.8333, 0.4746], ["C", 0.1667, 1.0, 0.4746], ["C", 0.3333, 0.3333, 0.4746], ["C", 0.5, 0.6667, 0.4746], ["C", 0.5, 0.1667, 0.4746], ["C", 0.6667, 0.5, 0.4746], ["C", 0.8333, 0.8333, 0.4746], ["C", 0.6667, 1.0, 0.4746], ["C", 0.8333, 0.3333, 0.4746], ["C", 0.0, 0.6667, 0.4746], ["C", 0.0, 0.1667, 0.4746], ["Si", 0.1667, 0.5, 0.4376], ["Si", 0.3333, 0.8333, 0.4376], ["Si", 0.1667, 1.0, 0.4376], ["Si", 0.3333, 0.3333, 0.4376], ["Si", 0.5, 0.6667, 0.4376], ["Si", 0.5, 0.1667, 0.4376], ["Si", 0.6667, 0.5, 0.4376], ["Si", 0.8333, 0.8333, 0.4376], ["Si", 0.6667, 1.0, 0.4376], ["Si", 0.8333, 0.3333, 0.4376], ["Si", 0.0, 0.6667, 0.4376], ["Si", 0.0, 0.1667, 0.4376], ["C", 0.1667, 0.6667, 0.4253], ["C", 0.3333, 0.0, 0.4253], ["C", 0.1667, 0.1667, 0.4253], ["C", 0.3333, 0.5, 0.4253], ["C", 0.5, 0.8333, 0.4253], ["C", 0.5, 0.3333, 0.4253], ["C", 0.6667, 0.6667, 0.4253], ["C", 0.8333, 0.0, 0.4253], ["C", 0.6667, 0.1667, 0.4253], ["C", 0.8333, 0.5, 0.4253], ["C", 0.0, 0.8333, 0.4253], ["C", 0.0, 0.3333, 0.4253], ["Si", 0.1667, 0.6667, 0.3883], ["Si", 0.3333, 0.0, 0.3883], ["Si", 0.1667, 0.1667, 0.3883], ["Si", 0.3333, 0.5, 0.3883], ["Si", 0.5, 0.8333, 0.3883], ["Si", 0.5, 0.3333, 0.3883], ["Si", 0.6667, 0.6667, 0.3883], ["Si", 0.8333, 0.0, 0.3883], ["Si", 0.6667, 0.1667, 0.3883], ["Si", 0.8333, 0.5, 0.3883], ["Si", 0.0, 0.8333, 0.3883], ["Si", 0.0, 0.3333, 0.3883], ["C", 1.0, 0.5, 0.3761], ["C", 0.1667, 0.8333, 0.3761], ["C", 0.0, 0.0, 0.3761], ["C", 0.1667, 0.3333, 0.3761], ["C", 0.3333, 0.6667, 0.3761], ["C", 0.3333, 0.1667, 0.3761], ["C", 0.5, 0.5, 0.3761], ["C", 0.6667, 0.8333, 0.3761], ["C", 0.5, 1.0, 0.3761], ["C", 0.6667, 0.3333, 0.3761], ["C", 0.8333, 0.6667, 0.3761], ["C", 0.8333, 0.1667, 0.3761], ["Si", 1.0, 0.5, 0.3391], ["Si", 0.1667, 0.8333, 0.3391], ["Si", 0.0, 0.0, 0.3391], ["Si", 0.1667, 0.3333, 0.3391], ["Si", 0.3333, 0.6667, 0.3391], ["Si", 0.3333, 0.1667, 0.3391], ["Si", 0.5, 0.5, 0.3391], ["Si", 0.6667, 0.8333, 0.3391], ["Si", 0.5, 1.0, 0.3391], ["Si", 0.6667, 0.3333, 0.3391], ["Si", 0.8333, 0.6667, 0.3391], ["Si", 0.8333, 0.1667, 0.3391], ["C", 0.1667, 0.6667, 0.3267], ["C", 0.3333, 0.0, 0.3267], ["C", 0.1667, 0.1667, 0.3267], ["C", 0.3333, 0.5, 0.3267], ["C", 0.5, 0.8333, 0.3267], ["C", 0.5, 0.3333, 0.3267], ["C", 0.6667, 0.6667, 0.3267], ["C", 0.8333, 0.0, 0.3267], ["C", 0.6667, 0.1667, 0.3267], ["C", 0.8333, 0.5, 0.3267], ["C", 0.0, 0.8333, 0.3267], ["C", 0.0, 0.3333, 0.3267], ["H", 0.1667, 0.6667, 0.3058], ["H", 0.3333, 0.0, 0.3058], ["H", 0.1667, 0.1667, 0.3058], ["H", 0.3333, 0.5, 0.3058], ["H", 0.5, 0.8333, 0.3058], ["H", 0.5, 0.3333, 0.3058], ["H", 0.6667, 0.6667, 0.3058], ["H", 0.8333, 0.0, 0.3058], ["H", 0.6667, 0.1667, 0.3058], ["H", 0.8333, 0.5, 0.3058], ["H", 0.0, 0.8333, 0.3058], ["H", 0.0, 0.3333, 0.3058], ["Si", 0.0046, 0.5018, 0.9991], ["Si", 0.1579, 0.8292, 0.9997], ["Si", 0.9959, 0.0046, 0.0022], ["Si", 0.1672, 0.3316, 0.0002], ["Si", 0.333, 0.6711, 0.9982], ["Si", 0.3299, 0.1632, 0.9996], ["Si", 0.4995, 0.4992, 0.9978], ["Si", 0.6671, 0.8359, 0.9989], ["Si", 0.4996, 0.0005, 0.9981], ["Si", 0.6643, 0.3322, 0.9992], ["Si", 0.8306, 0.6649, 0.0099], ["Si", 0.833, 0.1743, 0.9985], ["C", 0.1657, 0.6675, 0.0121], ["C", 0.3295, 0.997, 0.0114], ["C", 0.1665, 0.166, 0.0132], ["C", 0.334, 0.5018, 0.0111], ["C", 0.5003, 0.8343, 0.0115], ["C", 0.4979, 0.3322, 0.0111], ["C", 0.6636, 0.6658, 0.0125], ["C", 0.8302, 0.0044, 0.0122], ["C", 0.6647, 0.1682, 0.012], ["C", 0.8342, 0.4983, 0.0124], ["C", 0.996, 0.8359, 0.0136], ["C", 0.0019, 0.3355, 0.0121], ["Si", 0.1674, 0.6667, 0.0489], ["Si", 0.3334, 0.9994, 0.0486], ["Si", 0.1671, 0.1671, 0.0497], ["Si", 0.3333, 0.5004, 0.0484], ["Si", 0.5, 0.8339, 0.0485], ["Si", 0.4989, 0.3324, 0.0486], ["Si", 0.6646, 0.6666, 0.05], ["Si", 0.8322, 0.0016, 0.0491], ["Si", 0.6658, 0.1662, 0.0487], ["Si", 0.8336, 0.4982, 0.0501], ["Si", 0.0006, 0.835, 0.0506], ["Si", 0.0007, 0.3338, 0.0489], ["C", 0.1667, 0.5, 0.0615], ["C", 0.3333, 0.8333, 0.0615], ["C", 0.1667, 1.0, 0.0615], ["C", 0.3333, 0.3333, 0.0615], ["C", 0.5, 0.6667, 0.0615], ["C", 0.5, 0.1667, 0.0615], ["C", 0.6667, 0.5, 0.0615], ["C", 0.8333, 0.8333, 0.0615], ["C", 0.6667, 1.0, 0.0615], ["C", 0.8333, 0.3333, 0.0615], ["C", 0.0, 0.6667, 0.0615], ["C", 0.0, 0.1667, 0.0615], ["Si", 0.1667, 0.5, 0.0985], ["Si", 0.3333, 0.8333, 0.0985], ["Si", 0.1667, 1.0, 0.0985], ["Si", 0.3333, 0.3333, 0.0985], ["Si", 0.5, 0.6667, 0.0985], ["Si", 0.5, 0.1667, 0.0985], ["Si", 0.6667, 0.5, 0.0985], ["Si", 0.8333, 0.8333, 0.0985], ["Si", 0.6667, 1.0, 0.0985], ["Si", 0.8333, 0.3333, 0.0985], ["Si", 0.0, 0.6667, 0.0985], ["Si", 0.0, 0.1667, 0.0985], ["C", 0.1667, 0.6667, 0.1109], ["C", 0.3333, 0.0, 0.1109], ["C", 0.1667, 0.1667, 0.1109], ["C", 0.3333, 0.5, 0.1109], ["C", 0.5, 0.8333, 0.1109], ["C", 0.5, 0.3333, 0.1109], ["C", 0.6667, 0.6667, 0.1109], ["C", 0.8333, 0.0, 0.1109], ["C", 0.6667, 0.1667, 0.1109], ["C", 0.8333, 0.5, 0.1109], ["C", 0.0, 0.8333, 0.1109], ["C", 0.0, 0.3333, 0.1109], ["Si", 0.1667, 0.6667, 0.1478], ["Si", 0.3333, 0.0, 0.1478], ["Si", 0.1667, 0.1667, 0.1478], ["Si", 0.3333, 0.5, 0.1478], ["Si", 0.5, 0.8333, 0.1478], ["Si", 0.5, 0.3333, 0.1478], ["Si", 0.6667, 0.6667, 0.1478], ["Si", 0.8333, 0.0, 0.1478], ["Si", 0.6667, 0.1667, 0.1478], ["Si", 0.8333, 0.5, 0.1478], ["Si", 0.0, 0.8333, 0.1478], ["Si", 0.0, 0.3333, 0.1478], ["C", 1.0, 0.5, 0.16], ["C", 0.1667, 0.8333, 0.16], ["C", 0.0, 0.0, 0.16], ["C", 0.1667, 0.3333, 0.16], ["C", 0.3333, 0.6667, 0.16], ["C", 0.3333, 0.1667, 0.16], ["C", 0.5, 0.5, 0.16], ["C", 0.6667, 0.8333, 0.16], ["C", 0.5, 1.0, 0.16], ["C", 0.6667, 0.3333, 0.16], ["C", 0.8333, 0.6667, 0.16], ["C", 0.8333, 0.1667, 0.16], ["Si", 1.0, 0.5, 0.197], ["Si", 0.1667, 0.8333, 0.197], ["Si", 0.0, 0.0, 0.197], ["Si", 0.1667, 0.3333, 0.197], ["Si", 0.3333, 0.6667, 0.197], ["Si", 0.3333, 0.1667, 0.197], ["Si", 0.5, 0.5, 0.197], ["Si", 0.6667, 0.8333, 0.197], ["Si", 0.5, 1.0, 0.197], ["Si", 0.6667, 0.3333, 0.197], ["Si", 0.8333, 0.6667, 0.197], ["Si", 0.8333, 0.1667, 0.197], ["C", 0.1667, 0.6667, 0.2094], ["C", 0.3333, 0.0, 0.2094], ["C", 0.1667, 0.1667, 0.2094], ["C", 0.3333, 0.5, 0.2094], ["C", 0.5, 0.8333, 0.2094], ["C", 0.5, 0.3333, 0.2094], ["C", 0.6667, 0.6667, 0.2094], ["C", 0.8333, 0.0, 0.2094], ["C", 0.6667, 0.1667, 0.2094], ["C", 0.8333, 0.5, 0.2094], ["C", 0.0, 0.8333, 0.2094], ["C", 0.0, 0.3333, 0.2094], ["H", 0.1667, 0.6667, 0.2303], ["H", 0.3333, 0.0, 0.2303], ["H", 0.1667, 0.1667, 0.2303], ["H", 0.3333, 0.5, 0.2303], ["H", 0.5, 0.8333, 0.2303], ["H", 0.5, 0.3333, 0.2303], ["H", 0.6667, 0.6667, 0.2303], ["H", 0.8333, 0.0, 0.2303], ["H", 0.6667, 0.1667, 0.2303], ["H", 0.8333, 0.5, 0.2303], ["H", 0.0, 0.8333, 0.2303], ["H", 0.0, 0.3333, 0.2303], ["Ti", 0.7478, 0.0133, 0.6641], ["O", 0.3253, 0.6765, 0.9667], ["O", 0.7555, 0.9105, 0.6913], ["Ba", 0.042, 0.0166, 0.6919], ["O", 0.3744, 0.7776, 0.7186], ["O", 0.8501, 0.6789, 0.5691], ["O", 0.9747, 0.7957, 0.659], ["O", 0.1158, 0.8135, 0.9694], ["O", 0.6778, 0.3333, 0.5685], ["O", 0.3152, 0.5551, 0.7552], ["Ti", 0.4469, 0.6669, 0.7303], ["Ba", 0.2199, 0.4444, 0.654], ["O", 0.2759, 0.9937, 0.6111], ["O", 0.0408, 0.7733, 0.7139], ["Ba", 0.6571, 0.6634, 0.6665], ["O", 0.8487, 0.6858, 0.792], ["Ba", 0.3498, 0.9052, 0.6796], ["Ba", 0.4912, 0.2972, 0.6083], ["O", 0.3422, 0.1894, 0.566], ["O", 0.6975, 0.1769, 0.6146], ["O", 0.2101, 0.1205, 0.8028], ["O", 0.302, 0.0835, 0.6993], ["Ba", 0.1234, 0.8242, 0.8174], ["O", 0.1694, 0.3094, 0.9683], ["Ti", 0.807, 0.3224, 0.5934], ["Ba", 0.9306, 0.7078, 0.8792], ["O", 0.6096, 0.7829, 0.7498], ["O", 0.4535, 0.1257, 0.8628], ["O", 0.4023, 0.8686, 0.8348], ["Ba", 0.6483, 0.3333, 0.8907], ["O", 0.5438, 0.557, 0.8227], ["O", 0.1935, 0.8219, 0.8751], ["Ba", 0.7508, 0.0488, 0.7333], ["O", 0.4991, 0.0016, 0.9668], ["O", 0.311, 0.1559, 0.967], ["Ba", 0.8309, 0.3466, 0.6563], ["O", 0.8259, 0.7533, 0.8398], ["O", 0.7616, 0.473, 0.8468], ["Ba", 0.6551, 0.1857, 0.8234], ["O", 0.6863, 0.8854, 0.6364], ["Ba", 0.2936, 0.8766, 0.9349], ["O", 0.2524, 0.605, 0.6162], ["Ti", 0.1585, 0.4929, 0.5875], ["O", 0.8356, 0.5255, 0.9238], ["Ti", 0.6403, 0.3022, 0.7637], ["Ti", 0.3824, 0.9266, 0.867], ["Ba", 0.0992, 0.5966, 0.7433], ["O", 0.636, 0.3854, 0.7952], ["O", 0.9984, 0.3654, 0.6106], ["Ti", 0.1506, 0.1388, 0.95], ["O", 0.4877, 0.8956, 0.8915], ["O", 0.1268, 0.2228, 0.9187], ["Ba", 0.9283, 0.0876, 0.6018], ["O", 0.9947, 0.4962, 0.9673], ["O", 0.6826, 0.3502, 0.9674], ["Ba", 0.6667, 0.6605, 0.5986], ["O", 0.0582, 0.001, 0.5688], ["O", 0.9975, 0.011, 0.9698], ["O", 0.0082, 0.5051, 0.5687], ["O", 0.4493, 0.439, 0.6453], ["Ba", 0.4631, 0.8377, 0.7866], ["Ba", 0.3925, 0.3998, 0.782], ["Ba", 0.5083, 0.3308, 0.698], ["O", 0.4816, 0.293, 0.7475], ["Ti", 0.8342, 0.3821, 0.9453], ["O", 0.8046, 0.4004, 0.7456], ["O", 0.6369, 0.0883, 0.6761], ["O", 0.9372, 0.1592, 0.6601], ["Ba", 0.4831, 0.8681, 0.6027], ["O", 0.7903, 0.4616, 0.6151], ["Ba", 0.8533, 0.7463, 0.9478], ["Ba", 0.6279, 0.8104, 0.8533], ["O", 0.8346, 0.1904, 0.5683], ["O", 0.0921, 0.0515, 0.867], ["Ba", 0.2379, 0.0191, 0.7499], ["O", 0.6016, 0.1179, 0.7716], ["Ti", 0.9756, 0.672, 0.6832], ["O", 0.835, 0.1972, 0.9673], ["O", 0.4965, 0.4915, 0.5692], ["Ba", 0.6913, 0.0018, 0.9325], ["Ba", 0.0238, 0.7002, 0.6095], ["O", 0.784, 0.2591, 0.9179], ["O", 0.9539, 0.9914, 0.7452], ["Ba", 0.3085, 0.2353, 0.8441], ["Ti", 0.7274, 0.5798, 0.8203], ["O", 0.1666, 0.3443, 0.5693], ["O", 0.3143, 0.6518, 0.5676], ["O", 0.4536, 0.0107, 0.5678], ["Ti", 0.0351, 0.0464, 0.8994], ["O", 0.1139, 0.9806, 0.9245], ["O", 0.7874, 0.5313, 0.6871], ["O", 0.0839, 0.5919, 0.6732], ["O", 0.6829, 0.8296, 0.9679], ["Ba", 0.9161, 0.9719, 0.7977], ["Ba", 0.3375, 0.5098, 0.9367], ["O", 0.2115, 0.8012, 0.7758], ["O", 0.1623, 0.8141, 0.5656], ["O", 0.7207, 0.9941, 0.8185], ["O", 0.8462, 0.9062, 0.9025], ["Ti", 0.2615, 0.0014, 0.5774], ["Ba", 0.8008, 0.6987, 0.7429], ["O", 0.4826, 0.5614, 0.7064], ["O", 0.672, 0.8539, 0.5706], ["O", 0.513, 0.5096, 0.9666]]}, "structure_after_r2scan": {"lattice_angstrom": [[9.228, 5.328, 0.0], [-9.228, 5.328, 0.0], [0.0, 0.0, 51.117]], "sites_fractional": [["Si", 0.0005, 0.5002, 0.5357], ["Si", 0.1666, 0.8294, 0.534], ["Si", 0.004, 0.9995, 0.5354], ["Si", 0.168, 0.3338, 0.5358], ["Si", 0.3317, 0.6637, 0.5354], ["Si", 0.3374, 0.1714, 0.534], ["Si", 0.4995, 0.4977, 0.5374], ["Si", 0.6674, 0.8352, 0.5384], ["Si", 0.4969, 0.0034, 0.537], ["Si", 0.6694, 0.3332, 0.5362], ["Si", 0.8376, 0.6685, 0.5377], ["Si", 0.8333, 0.17, 0.5359], ["C", 0.1664, 0.6646, 0.523], ["C", 0.3313, 0.0004, 0.5231], ["C", 0.1678, 0.1684, 0.5235], ["C", 0.3345, 0.4989, 0.5237], ["C", 0.5, 0.8344, 0.5252], ["C", 0.5042, 0.3353, 0.5236], ["C", 0.668, 0.6678, 0.5255], ["C", 0.8355, 0.0014, 0.5252], ["C", 0.666, 0.1661, 0.5236], ["C", 0.8349, 0.5012, 0.5242], ["C", 0.0009, 0.8329, 0.5233], ["C", 0.0016, 0.3345, 0.5236], ["Si", 0.1663, 0.6659, 0.4864], ["Si", 0.3329, 0.0, 0.4865], ["Si", 0.1665, 0.1671, 0.4866], ["Si", 0.3338, 0.4998, 0.487], ["Si", 0.5003, 0.8335, 0.4876], ["Si", 0.5013, 0.334, 0.4868], ["Si", 0.6667, 0.6669, 0.4879], ["Si", 0.8335, 0.9998, 0.4874], ["Si", 0.6662, 0.1663, 0.487], ["Si", 0.8335, 0.5002, 0.4872], ["Si", 0.9996, 0.8329, 0.4867], ["Si", 0.0003, 0.3337, 0.4868], ["C", 0.1667, 0.5, 0.4746], ["C", 0.3333, 0.8333, 0.4746], ["C", 0.1667, 1.0, 0.4746], ["C", 0.3333, 0.3333, 0.4746], ["C", 0.5, 0.6667, 0.4746], ["C", 0.5, 0.1667, 0.4746], ["C", 0.6667, 0.5, 0.4746], ["C", 0.8333, 0.8333, 0.4746], ["C", 0.6667, 1.0, 0.4746], ["C", 0.8333, 0.3333, 0.4746], ["C", 0.0, 0.6667, 0.4746], ["C", 0.0, 0.1667, 0.4746], ["Si", 0.1667, 0.5, 0.4376], ["Si", 0.3333, 0.8333, 0.4376], ["Si", 0.1667, 1.0, 0.4376], ["Si", 0.3333, 0.3333, 0.4376], ["Si", 0.5, 0.6667, 0.4376], ["Si", 0.5, 0.1667, 0.4376], ["Si", 0.6667, 0.5, 0.4376], ["Si", 0.8333, 0.8333, 0.4376], ["Si", 0.6667, 1.0, 0.4376], ["Si", 0.8333, 0.3333, 0.4376], ["Si", 0.0, 0.6667, 0.4376], ["Si", 0.0, 0.1667, 0.4376], ["C", 0.1667, 0.6667, 0.4253], ["C", 0.3333, 0.0, 0.4253], ["C", 0.1667, 0.1667, 0.4253], ["C", 0.3333, 0.5, 0.4253], ["C", 0.5, 0.8333, 0.4253], ["C", 0.5, 0.3333, 0.4253], ["C", 0.6667, 0.6667, 0.4253], ["C", 0.8333, 0.0, 0.4253], ["C", 0.6667, 0.1667, 0.4253], ["C", 0.8333, 0.5, 0.4253], ["C", 0.0, 0.8333, 0.4253], ["C", 0.0, 0.3333, 0.4253], ["Si", 0.1667, 0.6667, 0.3883], ["Si", 0.3333, 0.0, 0.3883], ["Si", 0.1667, 0.1667, 0.3883], ["Si", 0.3333, 0.5, 0.3883], ["Si", 0.5, 0.8333, 0.3883], ["Si", 0.5, 0.3333, 0.3883], ["Si", 0.6667, 0.6667, 0.3883], ["Si", 0.8333, 0.0, 0.3883], ["Si", 0.6667, 0.1667, 0.3883], ["Si", 0.8333, 0.5, 0.3883], ["Si", 0.0, 0.8333, 0.3883], ["Si", 0.0, 0.3333, 0.3883], ["C", 1.0, 0.5, 0.3761], ["C", 0.1667, 0.8333, 0.3761], ["C", 0.0, 0.0, 0.3761], ["C", 0.1667, 0.3333, 0.3761], ["C", 0.3333, 0.6667, 0.3761], ["C", 0.3333, 0.1667, 0.3761], ["C", 0.5, 0.5, 0.3761], ["C", 0.6667, 0.8333, 0.3761], ["C", 0.5, 1.0, 0.3761], ["C", 0.6667, 0.3333, 0.3761], ["C", 0.8333, 0.6667, 0.3761], ["C", 0.8333, 0.1667, 0.3761], ["Si", 1.0, 0.5, 0.3391], ["Si", 0.1667, 0.8333, 0.3391], ["Si", 0.0, 0.0, 0.3391], ["Si", 0.1667, 0.3333, 0.3391], ["Si", 0.3333, 0.6667, 0.3391], ["Si", 0.3333, 0.1667, 0.3391], ["Si", 0.5, 0.5, 0.3391], ["Si", 0.6667, 0.8333, 0.3391], ["Si", 0.5, 1.0, 0.3391], ["Si", 0.6667, 0.3333, 0.3391], ["Si", 0.8333, 0.6667, 0.3391], ["Si", 0.8333, 0.1667, 0.3391], ["C", 0.1667, 0.6667, 0.3267], ["C", 0.3333, 0.0, 0.3267], ["C", 0.1667, 0.1667, 0.3267], ["C", 0.3333, 0.5, 0.3267], ["C", 0.5, 0.8333, 0.3267], ["C", 0.5, 0.3333, 0.3267], ["C", 0.6667, 0.6667, 0.3267], ["C", 0.8333, 0.0, 0.3267], ["C", 0.6667, 0.1667, 0.3267], ["C", 0.8333, 0.5, 0.3267], ["C", 0.0, 0.8333, 0.3267], ["C", 0.0, 0.3333, 0.3267], ["H", 0.1667, 0.6667, 0.3058], ["H", 0.3333, 0.0, 0.3058], ["H", 0.1667, 0.1667, 0.3058], ["H", 0.3333, 0.5, 0.3058], ["H", 0.5, 0.8333, 0.3058], ["H", 0.5, 0.3333, 0.3058], ["H", 0.6667, 0.6667, 0.3058], ["H", 0.8333, 0.0, 0.3058], ["H", 0.6667, 0.1667, 0.3058], ["H", 0.8333, 0.5, 0.3058], ["H", 0.0, 0.8333, 0.3058], ["H", 0.0, 0.3333, 0.3058], ["Si", 0.0042, 0.501, 0.9993], ["Si", 0.1582, 0.8282, 0.9997], ["Si", 0.9953, 0.0037, 0.0019], ["Si", 0.1669, 0.3313, 0.0], ["Si", 0.3326, 0.6708, 0.9984], ["Si", 0.3302, 0.1626, 0.9992], ["Si", 0.4989, 0.4986, 0.9976], ["Si", 0.667, 0.8341, 0.9991], ["Si", 0.5009, 0.0003, 0.9982], ["Si", 0.6637, 0.3317, 0.9994], ["Si", 0.8303, 0.6643, 0.0098], ["Si", 0.8326, 0.1735, 0.9987], ["C", 0.1654, 0.6669, 0.0122], ["C", 0.3301, 0.9967, 0.0111], ["C", 0.1665, 0.1654, 0.0129], ["C", 0.3335, 0.5014, 0.0109], ["C", 0.5007, 0.8338, 0.0116], ["C", 0.4973, 0.3317, 0.011], ["C", 0.6632, 0.6646, 0.0126], ["C", 0.8302, 0.0037, 0.0121], ["C", 0.665, 0.168, 0.012], ["C", 0.8337, 0.4979, 0.0124], ["C", 0.996, 0.8353, 0.0134], ["C", 0.0019, 0.3347, 0.012], ["Si", 0.1673, 0.6664, 0.0489], ["Si", 0.3334, 0.9992, 0.0485], ["Si", 0.1669, 0.1669, 0.0494], ["Si", 0.3331, 0.5001, 0.0483], ["Si", 0.5002, 0.8339, 0.0485], ["Si", 0.4986, 0.332, 0.0485], ["Si", 0.6646, 0.6662, 0.05], ["Si", 0.8321, 0.0016, 0.049], ["Si", 0.6657, 0.1661, 0.0487], ["Si", 0.8335, 0.4983, 0.0501], ["Si", 0.0004, 0.8348, 0.0505], ["Si", 0.0009, 0.3337, 0.0489], ["C", 0.1667, 0.5, 0.0615], ["C", 0.3333, 0.8333, 0.0615], ["C", 0.1667, 1.0, 0.0615], ["C", 0.3333, 0.3333, 0.0615], ["C", 0.5, 0.6667, 0.0615], ["C", 0.5, 0.1667, 0.0615], ["C", 0.6667, 0.5, 0.0615], ["C", 0.8333, 0.8333, 0.0615], ["C", 0.6667, 1.0, 0.0615], ["C", 0.8333, 0.3333, 0.0615], ["C", 0.0, 0.6667, 0.0615], ["C", 0.0, 0.1667, 0.0615], ["Si", 0.1667, 0.5, 0.0985], ["Si", 0.3333, 0.8333, 0.0985], ["Si", 0.1667, 1.0, 0.0985], ["Si", 0.3333, 0.3333, 0.0985], ["Si", 0.5, 0.6667, 0.0985], ["Si", 0.5, 0.1667, 0.0985], ["Si", 0.6667, 0.5, 0.0985], ["Si", 0.8333, 0.8333, 0.0985], ["Si", 0.6667, 1.0, 0.0985], ["Si", 0.8333, 0.3333, 0.0985], ["Si", 0.0, 0.6667, 0.0985], ["Si", 0.0, 0.1667, 0.0985], ["C", 0.1667, 0.6667, 0.1109], ["C", 0.3333, 0.0, 0.1109], ["C", 0.1667, 0.1667, 0.1109], ["C", 0.3333, 0.5, 0.1109], ["C", 0.5, 0.8333, 0.1109], ["C", 0.5, 0.3333, 0.1109], ["C", 0.6667, 0.6667, 0.1109], ["C", 0.8333, 0.0, 0.1109], ["C", 0.6667, 0.1667, 0.1109], ["C", 0.8333, 0.5, 0.1109], ["C", 0.0, 0.8333, 0.1109], ["C", 0.0, 0.3333, 0.1109], ["Si", 0.1667, 0.6667, 0.1478], ["Si", 0.3333, 0.0, 0.1478], ["Si", 0.1667, 0.1667, 0.1478], ["Si", 0.3333, 0.5, 0.1478], ["Si", 0.5, 0.8333, 0.1478], ["Si", 0.5, 0.3333, 0.1478], ["Si", 0.6667, 0.6667, 0.1478], ["Si", 0.8333, 0.0, 0.1478], ["Si", 0.6667, 0.1667, 0.1478], ["Si", 0.8333, 0.5, 0.1478], ["Si", 0.0, 0.8333, 0.1478], ["Si", 0.0, 0.3333, 0.1478], ["C", 1.0, 0.5, 0.16], ["C", 0.1667, 0.8333, 0.16], ["C", 0.0, 0.0, 0.16], ["C", 0.1667, 0.3333, 0.16], ["C", 0.3333, 0.6667, 0.16], ["C", 0.3333, 0.1667, 0.16], ["C", 0.5, 0.5, 0.16], ["C", 0.6667, 0.8333, 0.16], ["C", 0.5, 1.0, 0.16], ["C", 0.6667, 0.3333, 0.16], ["C", 0.8333, 0.6667, 0.16], ["C", 0.8333, 0.1667, 0.16], ["Si", 1.0, 0.5, 0.197], ["Si", 0.1667, 0.8333, 0.197], ["Si", 0.0, 0.0, 0.197], ["Si", 0.1667, 0.3333, 0.197], ["Si", 0.3333, 0.6667, 0.197], ["Si", 0.3333, 0.1667, 0.197], ["Si", 0.5, 0.5, 0.197], ["Si", 0.6667, 0.8333, 0.197], ["Si", 0.5, 1.0, 0.197], ["Si", 0.6667, 0.3333, 0.197], ["Si", 0.8333, 0.6667, 0.197], ["Si", 0.8333, 0.1667, 0.197], ["C", 0.1667, 0.6667, 0.2094], ["C", 0.3333, 0.0, 0.2094], ["C", 0.1667, 0.1667, 0.2094], ["C", 0.3333, 0.5, 0.2094], ["C", 0.5, 0.8333, 0.2094], ["C", 0.5, 0.3333, 0.2094], ["C", 0.6667, 0.6667, 0.2094], ["C", 0.8333, 0.0, 0.2094], ["C", 0.6667, 0.1667, 0.2094], ["C", 0.8333, 0.5, 0.2094], ["C", 0.0, 0.8333, 0.2094], ["C", 0.0, 0.3333, 0.2094], ["H", 0.1667, 0.6667, 0.2303], ["H", 0.3333, 0.0, 0.2303], ["H", 0.1667, 0.1667, 0.2303], ["H", 0.3333, 0.5, 0.2303], ["H", 0.5, 0.8333, 0.2303], ["H", 0.5, 0.3333, 0.2303], ["H", 0.6667, 0.6667, 0.2303], ["H", 0.8333, 0.0, 0.2303], ["H", 0.6667, 0.1667, 0.2303], ["H", 0.8333, 0.5, 0.2303], ["H", 0.0, 0.8333, 0.2303], ["H", 0.0, 0.3333, 0.2303], ["Ti", 0.7557, 0.9722, 0.6658], ["O", 0.3253, 0.6788, 0.9669], ["O", 0.7777, 0.8716, 0.6921], ["Ba", 0.0638, 0.9738, 0.6891], ["O", 0.4013, 0.7286, 0.7218], ["O", 0.8553, 0.6771, 0.5692], ["O", 0.9942, 0.7445, 0.6614], ["O", 0.1177, 0.8126, 0.9692], ["O", 0.6801, 0.3338, 0.5683], ["O", 0.3421, 0.5065, 0.759], ["Ti", 0.4784, 0.6254, 0.7353], ["Ba", 0.2131, 0.4004, 0.6505], ["O", 0.2152, 0.9979, 0.6135], ["O", 0.0616, 0.7241, 0.7161], ["Ba", 0.6686, 0.6173, 0.6676], ["O", 0.8623, 0.6405, 0.7946], ["Ba", 0.365, 0.8521, 0.684], ["Ba", 0.4905, 0.2643, 0.6081], ["O", 0.3324, 0.1725, 0.5665], ["O", 0.6948, 0.1648, 0.6132], ["O", 0.2238, 0.0586, 0.805], ["O", 0.3161, 0.0346, 0.7018], ["Ba", 0.1392, 0.7691, 0.8191], ["O", 0.1698, 0.3094, 0.968], ["Ti", 0.809, 0.3173, 0.5924], ["Ba", 0.957, 0.7006, 0.8825], ["O", 0.638, 0.7475, 0.7551], ["O", 0.5, 0.0925, 0.8647], ["O", 0.4135, 0.8125, 0.8383], ["Ba", 0.6542, 0.3334, 0.8914], ["O", 0.5612, 0.5034, 0.8285], ["O", 0.2155, 0.8256, 0.8739], ["Ba", 0.781, 0.0046, 0.7353], ["O", 0.5056, 0.0037, 0.9668], ["O", 0.3119, 0.1539, 0.9664], ["Ba", 0.8273, 0.3068, 0.6554], ["O", 0.843, 0.7203, 0.842], ["O", 0.8054, 0.4502, 0.8493], ["Ba", 0.7092, 0.1668, 0.8283], ["O", 0.6839, 0.8494, 0.6377], ["Ba", 0.3016, 0.8809, 0.9364], ["O", 0.2549, 0.586, 0.6162], ["Ti", 0.1593, 0.4826, 0.5868], ["O", 0.8394, 0.5182, 0.9239], ["Ti", 0.6698, 0.2643, 0.7676], ["Ti", 0.4044, 0.8898, 0.8692], ["Ba", 0.1276, 0.5535, 0.7457], ["O", 0.6584, 0.3403, 0.7995], ["O", 0.9953, 0.3542, 0.6104], ["Ti", 0.1501, 0.1393, 0.9503], ["O", 0.4791, 0.8319, 0.8954], ["O", 0.1167, 0.2145, 0.9188], ["Ba", 0.8957, 0.0643, 0.6024], ["O", 0.9941, 0.4944, 0.9674], ["O", 0.6816, 0.3479, 0.9675], ["Ba", 0.665, 0.6393, 0.5983], ["O", 0.0287, 0.9998, 0.5681], ["O", 0.9952, 0.008, 0.9693], ["O", 0.0068, 0.4979, 0.5687], ["O", 0.4513, 0.3988, 0.6483], ["Ba", 0.4938, 0.8132, 0.79], ["Ba", 0.4168, 0.3528, 0.7859], ["Ba", 0.5203, 0.285, 0.7012], ["O", 0.5073, 0.2467, 0.7513], ["Ti", 0.8318, 0.3698, 0.9466], ["O", 0.8328, 0.379, 0.75], ["O", 0.6463, 0.048, 0.6779], ["O", 0.9395, 0.1214, 0.6585], ["Ba", 0.4785, 0.8542, 0.6006], ["O", 0.79, 0.4505, 0.6157], ["Ba", 0.8547, 0.7374, 0.9492], ["Ba", 0.6432, 0.7695, 0.8577], ["O", 0.8353, 0.1878, 0.5676], ["O", 0.0906, 0.0478, 0.8676], ["Ba", 0.242, 0.9726, 0.752], ["O", 0.6512, 0.0877, 0.7746], ["Ti", 0.9903, 0.62, 0.6861], ["O", 0.8348, 0.1965, 0.9673], ["O", 0.4906, 0.4827, 0.5689], ["Ba", 0.6936, 0.9924, 0.9332], ["Ba", 0.0299, 0.6793, 0.611], ["O", 0.7758, 0.2476, 0.9182], ["O", 0.9814, 0.9507, 0.7461], ["Ba", 0.3247, 0.174, 0.8459], ["Ti", 0.7497, 0.5412, 0.8239], ["O", 0.166, 0.3368, 0.5686], ["O", 0.3075, 0.6444, 0.5673], ["O", 0.4778, 0.0115, 0.5681], ["Ti", 0.0318, 0.0379, 0.9], ["O", 0.1193, 0.9786, 0.924], ["O", 0.7991, 0.4868, 0.6897], ["O", 0.0931, 0.534, 0.6765], ["O", 0.6833, 0.8242, 0.9681], ["Ba", 0.9268, 0.9203, 0.8011], ["Ba", 0.3373, 0.5167, 0.9367], ["O", 0.2337, 0.7572, 0.7775], ["O", 0.1671, 0.8264, 0.5668], ["O", 0.7358, 0.949, 0.8225], ["O", 0.8451, 0.8882, 0.9029], ["Ti", 0.1961, 0.9988, 0.5798], ["Ba", 0.8193, 0.6481, 0.7442], ["O", 0.534, 0.5314, 0.7128], ["O", 0.6709, 0.8437, 0.5705], ["O", 0.511, 0.5075, 0.9663]]}, "definitions": "The barrier for holes is the channel's valence edge less the insulator's, and that for electrons is the insulator's conduction edge less the channel's. By our own rule, the glass's valence edge passes over one filled level for every 20 anions, which in oxides usually puts it 0.2 to 0.7 eV under the highest, and with nitrogen can put it further. Its conduction edge passes over up to as many empty levels that are spread over fewer than ten atoms.", "run_times": ["r²SCAN and HSE06 on the channel's crystal (8 atoms): 8 s on 16 vCPUs (Intel Xeon).", "melt, quench and vibrations of the glass with PET-MAD, 6 runs (92 atoms): 1,592 to 2,067 s each on 4 vCPUs (AMD EPYC).", "r²SCAN relaxation of the glass in the DFT code, 6 runs (92 atoms): 388 to 968 s each on 16 vCPUs (Intel Xeon).", "levels of the glass in the DFT code, once with HSE06 and twice with dielectric-dependent PBE0, 6 runs (92 atoms): 387 to 538 s each on 16 vCPUs (Intel Xeon).", "melt and quench of the insulator on the channel with PET-MAD, 10 runs (272 atoms): 1,308 to 2,145 s each on 16 vCPUs (AMD EPYC).", "r²SCAN relaxation of the stack in the DFT code, 10 runs (368 atoms): 304 to 616 s each on 16 vCPUs (Intel Xeon)."]}